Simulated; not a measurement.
{"formula": "Sr6Pd2PtN", "space_group": "P2_1/c", "property": "electric field gradients and quadrupole couplings", "method": {"name": "r²SCAN", "program": "dft", "known_error": "In our tests on 74 crystals, 83 quadrupole couplings of various elements lay typically 10% from the measured ones, and within 25% four times in five, though small ones can be far off."}, "notes": ["The gradients are for atoms at rest. Vzz is the tensor's principal value of largest size. A coupling is the size of eQVzz/h, for the isotope's tabulated quadrupole moment Q (Stone, IAEA, INDC(NDS)-0833, 2021). A site's number counts its element's sites in the structure's order.", "Spin–orbit coupling is left out, which can move the gradients at and beside Pt. In our tests it moved some heavy elements' by next to nothing, and Bi's in Bi₂Se₃ by over half."], "caution": "Some of these results are doubtful; see the notes after them.", "structure": {"cell": {"a": 7.173, "b": 7.868, "c": 12.569, "beta": 123.58}, "sites": [["Sr", "4e", 0.1407, 0.1684, 0.4414], ["Sr", "4e", 0.2748, 0.7042, 0.4359], ["Sr", "4e", 0.3941, 0.0447, 0.2679], ["Pd", "4e", 0.2084, 0.0955, 0.7446], ["Pt", "2a", 0, 0, 0], ["N", "2d", 0.5, 0, 0.5]], "relaxed_in": "r²SCAN", "starting_structure": "a calculated one from the Alexandria database"}, "values": {"sites": {"Sr1": {"Vzz_1e21_V_per_m2": -10.4, "asymmetry": 0.16, "isotope": "87Sr", "quadrupole_coupling_size_MHz": 76.7, "highest_NQR_line_MHz": 12.8}, "Sr2": {"Vzz_1e21_V_per_m2": -10.6, "asymmetry": 0.14, "isotope": "87Sr", "quadrupole_coupling_size_MHz": 78.1, "highest_NQR_line_MHz": 13.0}, "Sr3": {"Vzz_1e21_V_per_m2": -9.81, "asymmetry": 0.51, "isotope": "87Sr", "quadrupole_coupling_size_MHz": 72.4, "highest_NQR_line_MHz": 11.8}, "Pd": {"Vzz_1e21_V_per_m2": null}, "Pt": {"Vzz_1e21_V_per_m2": null}, "N": {"Vzz_1e21_V_per_m2": 0.8, "asymmetry": 0.78, "Vzz_axis": "towards a neighbouring Sr", "isotope": "14N", "quadrupole_coupling_size_MHz": 0.394, "highest_NQR_line_MHz": 0.372}}}, "ground_state": {"method": "r²SCAN", "program": "dft", "energy_above_hull_meV_per_atom": 87, "magnetic_order": "none"}, "notes_on_the_results": {"notes": ["In 10²¹ V/m², Vzz comes out as +3.69 (asymmetry 0.62) at Pd and −6.92 (asymmetry 0.53) at Pt. That isn't given as a value, since it's what is left of large parts that cancel, on which our codes have disagreed.", "By Löwdin's projections, N's p orbital along the axis of Vzz holds 1.39 electrons, and the two across it 1.42 each on average. These counts move charge from anions to cations, so they compare only between sites with like neighbours, and to about 0.03 electron. In our tests an imbalance of under 0.2 electron followed the gradient poorly.", "At Sr1, Sr2 and Sr3, a coarser mesh of k-points may change the gradient by up to a quarter, or by 0.04 × 10²¹ V/m² where it is small."]}, "run_times": {"this_property": ["r²SCAN single point with electric field gradients, 2 runs (20 atoms): 35 s (160 k-points) and 72 s (336 k-points) on 16 vCPUs (Intel Xeon).", "r²SCAN single point (20 atoms, 160 k-points): 58 s on 16 vCPUs (Intel Xeon).", "Together these used 44 vCPU-minutes."]}}